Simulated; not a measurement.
{"formula": "CsTlThTe3", "space_group": "P2_1/m", "property": "relaxed structure and formation energy", "method": {"name": "r²SCAN+rVV10", "program": "our DFT code"}, "notes": ["The values with spin–orbit coupling rest on a further run, with no atom moved. All the others leave it out. In our tests on ThN and ThTe, the coupling raised the formation energy by 0.01 eV per atom in our DFT code, but by 0.06 and 0.03 in VASP.", "The hull is built from a list of measured and predicted phases of these elements, in the same method. Most of those were relaxed by a learned potential and then loosely by DFT, which in a few left the potential's cell as it was.", "In our tests the cohesive energies of Th to Cm missed by up to 1 eV per atom.", "Without spin–orbit coupling, which lowers free atoms of Tl, Pb, Bi and Po, the cohesive energy is too high.", "A label such as Te1 counts that element's sites, in the structure's order.", "The formation energy is relative to bcc Cs, hcp Tl, fcc Th and trigonal Te.", "Our list of phases has no other structure of this formula, so none was compared.", "Thorium has no stable isotope, so this crystal is radioactive.", "Without spin–orbit coupling, a narrow gap in r²SCAN+rVV10 of a compound of Sb, Te, Hg or Tl can be too wide as well as too narrow."], "values": {"formation_energy_eV_per_atom": -1.166, "energy_above_hull_meV_per_atom": 30, "cohesive_energy_eV_per_atom": 4.0, "band_gap_eV": 1.18, "gap_is_direct": true, "least_direct_gap_eV": 1.18, "density_g_per_cm3": 6.38, "volume_Å3_per_atom": 41.3, "magnetic_order": "none", "formation_energy_with_spin_orbit_eV_per_atom": -1.155, "band_gap_with_spin_orbit_eV": 1.11, "least_direct_gap_with_spin_orbit_eV": 1.11, "dimensions_of_bonding": 3, "is_polar": false, "nearest_neighbours_Å": {"Th–Te": 3.02, "Tl–Te": 3.14, "Cs–Te": 3.8}, "neighbours": {"Cs": "7 Te at 3.80 to 4.14 Å and 3 Tl (1 at 3.80 and 2 at 4.08 Å)", "Tl": "3 Te (1 at 3.14 and 2 at 3.15 Å), 2 Tl at 3.53 Å and 1 Cs at 3.80 Å", "Th": "6 Te at 3.02 to 3.21 Å [ThTe₆ octahedron, angles 84 to 97°]", "Te1": "1 Tl at 3.14 Å, 2 Th at 3.15 Å and 3 Cs (1 at 3.96 and 2 at 4.10 Å)", "Te2": "3 Th (2 at 3.16 and 1 at 3.21 Å) and 2 Cs at 3.80 Å", "Te3": "1 Th at 3.02 Å, 2 Tl at 3.15 Å and 2 Cs at 4.14 Å"}, "lowest_mixture_of_other_formulas": [{"formula": "Cs2ThTe3", "space_group": "C2/m", "share_of_atoms": 0.5, "formation_energy_eV_per_atom": -1.466, "structure_is_from": "Alexandria"}, {"formula": "Tl2ThTe3", "space_group": "C2/m", "share_of_atoms": 0.5, "formation_energy_eV_per_atom": -0.927, "structure_is_from": "Alexandria"}], "energy_above_that_mixture_meV_per_atom": 30}, "structure": {"cell": {"a": 10.139, "b": 4.569, "c": 10.787, "beta": 97.31}, "sites": [["Cs", "2e", 0.1745, 0.25, 0.2577], ["Tl", "2e", 0.1004, 0.25, 0.5941], ["Th", "2e", 0.651, 0.25, 0.1491], ["Te", "2e", 0.1435, 0.25, 0.8876], ["Te", "2e", 0.5648, 0.25, 0.8521], ["Te", "2e", 0.691, 0.25, 0.4316]], "relaxed_in": "r²SCAN+rVV10", "before_relaxation": {"source": "a calculated one from the Alexandria database", "space_group": "P2_1/m", "cell": {"a": 10.512, "b": 4.647, "c": 11.11, "beta": 100.35}, "sites": [["Cs", "2e", 0.1936, 0.25, 0.2547], ["Tl", "2e", 0.1033, 0.25, 0.5896], ["Th", "2e", 0.6514, 0.25, 0.1494], ["Te", "2e", 0.1512, 0.25, 0.8793], ["Te", "2e", 0.557, 0.25, 0.8574], ["Te", "2e", 0.6923, 0.25, 0.4257]]}}, "notes_on_the_results": {"notes": ["DFT reaches this structure both by itself and after a learned potential has taken the relaxation's first steps. No distortion of lower symmetry was looked for, except any that an order of spins or orbitals brings, so the crystal may be unstable against one.", "Through its 3 Te, Tl shares edges with 2 Th, and corners with 2 Tl (Tl–Te–Tl 93°). Through its 6 Te, Th shares edges with 2 Tl and 4 Th. That count leaves out Cs.", "No moments survive from a start with parallel spins.", "The band gap is direct, at the zone-boundary point k = (0, 0, 0.5). The conduction bands are as low at Γ, to within 0.01 eV. Here k is in the reciprocal axes of the conventional cell."], "on_the_method": {"known_error": "On compounds with a large volume per atom in our tests, it missed measured formation enthalpies by 0.06 eV per atom and volumes by 1.7% on average. Its competing phases and elements may have used any of our builds. Put on one zero, their energies agreed within 0.13 meV per atom in nine of ten, but about one magnetic run in fifty ended in another state."}}, "run_times": {"relaxation_and_ground_state": ["The learned potential PET-MAD, first guess at the structure, which DFT may not use (12 atoms): 9 s on 4 vCPUs (AMD EPYC).", "Our DFT code, r²SCAN+rVV10 single point, 3 runs (12 atoms): from 21 s (12 k-points) to 82 s (24 k-points, spin-polarised) on 4 vCPUs (Intel Xeon), summing to 3.0 min.", "Our DFT code, r²SCAN+rVV10 relaxation, 2 runs (12 atoms): 21 s (80 k-points, 2 steps) and 25 s (24 k-points, 9 steps) on 16 vCPUs (Intel Xeon).", "Our DFT code, r²SCAN+rVV10 relaxation (12 atoms, 12 k-points, 7 steps): 62 s on 4 vCPUs (Intel Xeon).", "Our DFT code, r²SCAN+rVV10 single point with band energies, 2 runs (12 atoms, 24 k-points): 9 s (bands at 17 k-points) and 20 s (bands at 71 k-points) on 16 vCPUs (Intel Xeon).", "Our DFT code, r²SCAN+rVV10+SOC single point with band energies (12 atoms, 12 k-points, bands at 14 k-points): 41 s on 16 vCPUs (Intel Xeon).", "Together these used 48 vCPU-minutes."]}}